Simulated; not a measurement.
{"formula": "YNi2RuGa4", "space_group": "R-3m", "property": "electric field gradients and quadrupole couplings", "method": {"name": "r²SCAN", "program": "our DFT code", "known_error": "In our tests on 74 crystals, 83 quadrupole couplings of various elements lay typically 10% from the measured ones, and within 25% four times in five, though small ones can be far off."}, "notes": ["The gradients are for atoms at rest. Vzz is the tensor's principal value of largest size. A coupling is the size of eQVzz/h, for the isotope's tabulated quadrupole moment Q (Stone, IAEA, INDC(NDS)-0833, 2021). A site's number counts its element's sites in the structure's order.", "The gradient at Ni is less sure than the known error says. In our repeats of gradients over 0.3 × 10²¹ V/m² that passed our other checks, our DFT code's and VASP's sizes differed by over a quarter at 17 of 48 sites of Ni and 12 of 44 of Ir, against 4% of all others."], "caution": "Some of these results are doubtful; see the notes after them.", "values": {"sites": {"Y": {"Vzz_1e21_V_per_m2": 2.39, "asymmetry": 0.0}, "Ni": {"Vzz_1e21_V_per_m2": -0.41, "asymmetry": 0.0, "isotope": "61Ni", "quadrupole_coupling_size_MHz": 1.62, "highest_NQR_line_MHz": 0.81}, "Ru": {"Vzz_1e21_V_per_m2": -2.22, "asymmetry": 0.0, "isotope": "101Ru", "quadrupole_coupling_size_MHz": 24.7, "highest_NQR_line_MHz": 7.41}, "Ga1": {"Vzz_1e21_V_per_m2": 7.96, "asymmetry": 0.0, "Vzz_axis": "along c (towards a neighbouring Ni)", "isotope": "69Ga", "quadrupole_coupling_size_MHz": 32.9, "highest_NQR_line_MHz": 16.5}, "Ga2": {"Vzz_1e21_V_per_m2": -5.33, "asymmetry": 0.0, "Vzz_axis": "along c (towards a neighbouring Ru)", "isotope": "69Ga", "quadrupole_coupling_size_MHz": 22.0, "highest_NQR_line_MHz": 11.0}}}, "structure": {"cell": {"a": 4.056, "c": 26.279}, "sites": [["Y", "3a", 0, 0, 0], ["Ni", "6c", 0, 0, 0.2321], ["Ru", "3b", 0, 0, 0.5], ["Ga", "6c", 0, 0, 0.13], ["Ga", "6c", 0, 0, 0.4028]], "relaxed_in": "r²SCAN", "starting_structure": "a calculated one from the Alexandria database"}, "ground_state": {"method": "r²SCAN", "program": "our DFT code", "energy_above_hull_meV_per_atom": 77, "magnetic_order": "none"}, "notes_on_the_results": {"notes": ["By Löwdin's projections, Ga1's p orbital along the axis of Vzz holds 0.68 electrons, and the two across it 0.79 each on average; Ga2's p orbital along the axis of Vzz holds 0.87 electrons, and the two across it 0.79 each on average. These counts move charge from anions to cations, so they compare only between sites with like neighbours, and to about 0.03 electron. In our tests an imbalance of under 0.2 electron followed the gradient poorly.", "At Y, Ni and Ru, a coarser mesh of k-points may change the gradient by up to a quarter, or by 0.04 × 10²¹ V/m² where it is small."]}, "run_times": {"this_property": ["Our DFT code, r²SCAN single point with electric field gradients, 2 runs (8 atoms): 6 s (1,728 k-points) and 18 s (3,200 k-points) on 16 vCPUs.", "Our DFT code, r²SCAN single point (8 atoms, 800 k-points): 34 s on 4 vCPUs (Intel Xeon).", "Together these used 8.7 vCPU-minutes."]}}